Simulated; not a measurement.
{"step": "Al(CH3CH(CH2)CH3)3* + NiCl2* → Al(CH3CH(CH2)CH3)3Cl* + NiCl*", "abbreviations": {"CH3CH(CH2)CH3": "isobutyl, C4H9"}, "face": "NiAl(100)", "about": "Part of a network of reactions for the thermal atomic layer deposition of NiAl on itself. The slab was cut from the crystal at rev-vdW-DF2's lattice (a = 2.881 Å), and is 8.6 Å thick, with its lowest 57% of atoms held and Al outermost. In rev-vdW-DF2 its surface energy is 26% above that of the lowest face that was tried, (110), at chemical potentials midway between those of the film's equilibria with its two neighbouring solids. In rev-vdW-DF2's tests of this slab with Cl, CO and an adatom, a finer k-mesh than the energies' moved an energy of adsorption by up to 0.02 eV (1.4%), a wider cell (where the site was the same) by 0.007 eV (0.4%), and more held layers by 0.03 eV (1.9%), where the percentages are of those energies' mean size.", "method": "Plane-wave PAW DFT in our DFT code. rev-vdW-DF2 made the structures and vibrations, from starts that learned potentials proposed, and r²SCAN+rVV10, optB88-vdW and RPBE are single points on those structures. optB88-vdW is close kin to rev-vdW-DF2, so their agreement shows little, and RPBE has no dispersion, so it binds large fragments too weakly. A star marks what is adsorbed. Each fragment is alone in its cell on a clean face, where a film that grows is crowded and rough. Energies are electronic, with no zero-point energy unless they say so. The slab is Al72Ni54, with its lowest 72 atoms held, in a cell of 1.49 nm² by 30 Å, with a dipole correction. Its k-mesh is 2×2 shifted for structures and 3×3 shifted for energies, which are extrapolated from a Gaussian smearing of 0.2 eV. Each energy had a search for lower electronic states. rev-vdW-DF2's also tested for a magnet, and the other methods have spin only where it found one. Wavenumbers are with the slab held still, so by the reduced mass the stretch of a bond to one of its atoms is too low, by up to about half where that atom is much the lighter. Reactants and products are each at their lowest found, and apart, from runs that aren't among those timed here. For a metal complex that any cycle doses, a whole silane, H2, O2, O3 and N2O, that is only among the forms in which it lands from the gas. Atoms count as bonded within 1.22 times the sum of their covalent radii plus 0.1 Å, and hollows of different stacking aren't told apart.", "search": "The learned potential PET-MAD began 18 scans and 40 guesses with the bonds half made, and refined the lowest, which it also tried at 24 other places. Another learned potential climbed from 32 copies of the lowest tops. DFT tried 3 of the lowest paths, and a lower one may exist. Moves between sites and conformers are taken to be faster than the step. One calculator jumped between all these structures, which is the likely cause of any warning on its trajectory's energy.", "known_errors": ["Against 15 barriers of small molecules on Ru, Rh, Ir and NiAl, derived from measurements (three are those of functionals that match molecular beams, one of them RPBE), the mean absolute error was 0.41 eV (46% of the mean size) in rev-vdW-DF2, 0.50 (55%) in r²SCAN+rVV10, 0.35 (39%) in optB88-vdW and 0.16 (18%) in RPBE. On average rev-vdW-DF2 put the 7 from the gas 0.56 eV (77%) too low, the 5 splittings on the surface 0.29 eV (31%) too low and the 3 recombinations 0.28 eV (22%) too high. In rev-vdW-DF2, 29 differences between them of over 0.2 eV (0.87 on average) were 58% off, and 86% had the right sign. So rev-vdW-DF2 missed our pass mark (0.2 eV and 25%, with differences under 50% off and 85% right in sign). RPBE met it. Trends between faces are barely tested. No measured case had a halogen, a precursor or a large ligand, or was on Mo or a silicide.", "In all 26 whole reactions that were checked against tabulated enthalpies (of metal halides, carbonyls and RuO₄), all four methods put the way from the gaseous precursor to the film too far uphill, by a mean 1.6 to 1.9 eV a molecule (47% to 57% of the mean size). Their spread doesn't show this error, and how it's shared among the steps is unknown.", "A random 162 steps were searched again on PET-MAD alone, about three times as hard and from another seed. In rev-vdW-DF2 its top was over 0.1 eV lower (about 14% of a typical barrier) in 24, and that much higher in 11. Only 10 of the lower ones were converged saddles that lead to the products, and those were at most 0.5 eV lower.", "As a test of the program alone, VASP made r²SCAN+rVV10 single points on the same structures for 1099 steps of smaller fragments without spin. Its barriers differed from our DFT code's by a mean 0.004 eV (0.6% of their mean size), and by at most 0.03."], "outcome": "The top is a saddle that was converged on DFT's forces, with a negative curvature along its mode. DFT relaxations from its two sides gave the structures before and after it. Those could stop at 0.05 eV/Å, so either may be a shelf and no true minimum.", "reaction_energy_eV": {"rev-vdW-DF2": 0.17, "r²SCAN+rVV10": 0.23, "optB88-vdW": 0.11, "RPBE": -0.12, "range": "0.35 eV, 222% of their mean size (0.12 eV without RPBE)", "signs": "differ, but only by RPBE's"}, "in_rev-vdW-DF2": {"apart": {"Al(CH3CH(CH2)CH3)3*": "Al to 2 Al; C to 1 Al", "NiCl2*": "Ni to 4 Al and 1 Ni; Cl to 1 Al (×2)", "Al(CH3CH(CH2)CH3)3Cl*": "C to 1 Al; Cl to 1 Al", "NiCl*": "Ni to 4 Al and 1 Ni; Cl to 1 Al"}, "along_the_path": {"before": {"eV_against_the_top_on_the_structures_mesh": -0.81, "parting_Ni41–Cl42_Å": 2.36, "forming_Al1–Cl42_Å": 4.89, "bonded": "Al to 1 Al; H to 1 Al; Ni to 4 Al and 1 Ni; Cl to 1 Al (×2)"}, "top": {"eV_against_the_top_on_the_structures_mesh": 0.0, "parting_Ni41–Cl42_Å": 3.03, "forming_Al1–Cl42_Å": 3.58, "bonded": "Ni to 4 Al and 1 Ni; Cl to 1 Al (×2)"}, "after": {"eV_against_the_top_on_the_structures_mesh": -0.58, "parting_Ni41–Cl42_Å": 4.47, "forming_Al1–Cl42_Å": 2.49, "bonded": "Ni to 4 Al; Cl to 1 Al (×2)"}}, "at_the_top": {"bonds_to_the_slab_Å": {"Ni41–Al(s)": [2.35, 2.37, 2.44, 2.48], "Ni41–Ni(s)": [2.77], "Cl42–Al(s)": [2.28], "Cl43–Al(s)": [2.33]}, "own_bonds_Å": {"Al1–C2": 2.0, "C2–C5": 1.54, "C5–C7": 1.52, "C5–C11": 1.53, "Al1–C15": 1.99, "C15–C18": 1.54, "C18–C20": 1.53, "C18–C24": 1.53, "Al1–C28": 1.99, "C28–C31": 1.55, "C31–C33": 1.53, "C31–C37": 1.53, "Ni41–Cl43": 2.26}, "bader_charge_e": -2.89, "bader_charges_e": {"Al1": 2.21, "C2": -0.67, "C5": 0.08, "C7": -0.0, "C11": 0.02, "C15": -0.68, "C18": 0.09, "C20": 0.01, "C24": 0.02, "C28": -0.69, "C31": 0.08, "C33": 0.02, "C37": 0.02, "Ni41": -1.17, "Cl42": -0.81, "Cl43": -0.72}, "work_function_eV": {"clean": 4.24, "with_it": 4.14}, "d_band_centre_of_the_bonded_atoms_when_clean_eV": -1.96, "largest_move_of_a_slab_atom_Å": 0.11, "wavenumbers_cm-1": "83i 31 35 40 44 51 59 65 66 72 75 84 87 107 113 117 126 132 141 143 152 159 182 184 228 237 238 245 250 263 268 285 289 305 338 347 364 376 392 404 415 427 567 578 598 619 677 691 802 804 807 881 889 894 923 924 933 934 936 940 989 997 1005 1047 1049 1060 1140 1143 1143 1158 1160 1162 1177 1183 1190 1276 1281 1286 1289 1295 1299 1323 1337 1339 1353 1357 1360 1381 1391 1393 1404 1421 1425 1428 1428 1431 1433 1438 1440 1444 1447 1454 2751 2754 2776 2792 2834 2883 2885 2900 2901 2902 2908 2926 2927 2937 2937 2946 2958 2966 2967 2968 2981 2982 2984 2992 2999 3005 3013", "structure_Å": "Al1 0.00 0.00 4.63; C2 1.72 -1.00 4.79; H3 2.34 -0.48 5.55; H4 1.43 -1.96 5.27; C5 2.61 -1.31 3.58; H6 1.97 -1.71 2.75; C7 3.28 -0.04 3.06; H8 2.56 0.73 2.76; H9 3.96 0.40 3.81; H10 3.94 -0.27 2.19; C11 3.66 -2.38 3.88; H12 4.34 -2.04 4.69; H13 3.19 -3.32 4.21; H14 4.28 -2.61 3.00; C15 -1.70 -1.03 4.65; H16 -1.73 -1.44 5.68; H17 -2.53 -0.31 4.60; C18 -2.00 -2.20 3.69; H19 -2.06 -1.78 2.66; C20 -0.89 -3.26 3.68; H21 -0.75 -3.68 4.70; H22 -1.15 -4.11 3.02; H23 0.07 -2.86 3.35; C24 -3.35 -2.86 4.00; H25 -3.59 -3.65 3.28; H26 -3.33 -3.31 5.01; H27 -4.16 -2.12 3.98; C28 -0.12 1.96 4.91; H29 -1.18 2.22 4.77; H30 0.08 2.17 5.98; C31 0.77 2.90 4.06; H32 0.88 2.47 3.04; C33 2.17 3.05 4.66; H34 2.63 2.08 4.87; H35 2.84 3.61 3.99; H36 2.11 3.60 5.62; C37 0.12 4.28 3.88; H38 -0.86 4.20 3.39; H39 -0.03 4.76 4.87; H40 0.76 4.95 3.28; Ni41 -4.88 2.10 1.33; Cl42 -1.99 1.58 2.11; Cl43 -5.14 0.10 2.35; Ni(s) -4.77 2.06 -1.44; Al(s) -2.76 2.13 0.03; Al(s) -6.81 2.19 -0.01; Al(s) -4.80 0.03 0.05; Al(s) -4.80 4.12 0.09"}}, "notes": ["Whatever has over nine atoms other than H is in a wider cell than the rest. Each energy is taken against its own cell's clean slab."], "run_times": ["a search for a fragment's poses with the learned potential PET-MAD (166 atoms): 2,077 s on 16 vCPUs (AMD EPYC).", "a search for a step's saddles with the learned potential PET-MAD (169 atoms): 4,573 s on 16 vCPUs (AMD EPYC).", "rev-vdW-DF2 search for a saddle and its ends in our DFT code, with the learned potential PET-MAD choosing the steps, 2 runs (169 atoms): 3,806 to 5,452 s each on 16 vCPUs (AMD EPYC, Intel Xeon).", "rev-vdW-DF2 relaxation of a slab in our DFT code (126 atoms): 69 s on 16 vCPUs (Intel Xeon).", "rev-vdW-DF2 single point on a slab in our DFT code, with a search for lower electronic states, 3 runs (126 to 169 atoms): 56 to 1,371 s each on 16 vCPUs (Intel Xeon).", "r²SCAN+rVV10 single point on a slab in our DFT code, with a search for lower electronic states, 2 runs (126 to 169 atoms): 351 to 619 s each on 16 vCPUs (AMD EPYC, Intel Xeon).", "optB88-vdW single point on a slab in our DFT code, with a search for lower electronic states, 2 runs (126 to 169 atoms): 100 to 435 s each on 16 vCPUs (AMD EPYC, Intel Xeon).", "RPBE single point on a slab in our DFT code, with a search for lower electronic states, 2 runs (126 to 169 atoms): 76 to 107 s each on 16 vCPUs (AMD EPYC, Intel Xeon).", "searches for saddles and their ends with a learned potential, and not DFT (169 atoms): 30 s on one shared H100.", "rev-vdW-DF2 force constants of an adsorbate by finite differences in our DFT code, 8 runs (169 atoms): 705 to 2,875 s each on 16 vCPUs (AMD EPYC, Intel Xeon)."]}